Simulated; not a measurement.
{"formula": "BiSbTe2S", "space_group": "R3m", "property": "refractive index and optical absorption", "method": {"name": "r²SCAN+rVV10 by independent particles, moved to HSE06's gap, without excitons, local fields, phonons or spin–orbit coupling", "program": "dft", "known_error": "In our test on PbTe, whose gap spin–orbit coupling nearly closes, this method falsely made it a solar cell of 28% efficiency."}, "notes": ["Local fields would lower the index and the absorption most for light polarised perpendicular to its layers. In our tests on four layered semiconductors, that index less the one within the layers was 0.2 to 0.6 too high, so a large birefringence may be half the real one, and a small one many times too small or of the wrong sign. If p, d or f levels of Bi, Sb and Te form a band edge, spin–orbit coupling mixes them, which can shrink the spread between polarisations.", "The onsets share the error of HSE06's gap. In our tests on 56 compounds of Tl, Pb or Bi, HSE06 without spin–orbit coupling missed the measured gap by 0.5 eV on average, and was usually too wide.", "The remaining notes are on the crystal's structure and ground state.", "The ground state's two gaps alone don't show whether spin–orbit coupling has inverted the bands.", "Without spin–orbit coupling, the gap in r²SCAN+rVV10 of a compound of Pb, Bi or Po can be far wider than the real one, as it is in PbTe and Bi₂Te₃.", "With spin–orbit coupling a gap in r²SCAN+rVV10 is usually too narrow, unless the bands are inverted, so it needn't be nearer the real one than the gap without."], "caution": "Some of these results are doubtful; see the notes after them.", "structure": {"cell": {"a": 4.206, "c": 30.29}, "sites": [["Bi", "3a", 0, 0, 0], ["Sb", "3a", 0, 0, 0.2211], ["Te", "3a", 0, 0, 0.3928], ["Te", "3a", 0, 0, 0.8311], ["S", "3a", 0, 0, 0.6092]], "relaxed_in": "r²SCAN+rVV10", "starting_structure": "a calculated one, made by putting other elements into a structure from the Materials Project or the Crystallography Open Database and relaxing it with the learned potential PET-OMat"}, "values": {"refractive_index_at_long_wavelengths": 4.61, "electronic_permittivity": 21.2, "refractive_index_at_589_nm": 6.09, "refractive_index_at_589_nm_by_polarisation": {"across c": 6.45, "along c": 5.4}, "birefringence_at_long_wavelengths": 0.429, "birefringence_at_589_nm": 1.047, "abbe_number": null, "onset_of_direct_absorption_at_1_per_μm_eV": 1.02, "onset_above_band_gap_eV": 0.39, "onset_of_direct_absorption_at_10_per_μm_eV": 1.45, "direct_absorption_at_589_nm_per_μm": 53, "efficiency_of_an_ideal_solar_cell_0.5_μm_thick_by_direct_absorption_percent": 16.6}, "ground_state": {"method": "r²SCAN+rVV10", "program": "dft", "energy_above_hull_meV_per_atom": 5, "magnetic_order": "none"}, "notes_on_the_results": {"notes": ["Spin–orbit coupling takes much of HSE06's gap, so this spectrum, which lacks it, may be far from the real one.", "Every transition is moved up by 0.18 eV, which makes the least direct gap 0.64 eV, as in HSE06. That is also its band gap.", "The transition across r²SCAN+rVV10's least direct gap, at Γ, is allowed: its Kane energy 2|p|²/m is 1.03 eV, as a mean over polarisations (0.00 across c and 3.1 along c).", "Direct absorption that is under 1 per μm, but can still matter in a thick piece, begins at the least direct gap of 0.64 eV.", "Some polarisation reaches 1 per μm at 0.88 eV, and at 1.05 eV all of them do, a spread of 0.18 eV. By axis, it is first reached at 1.05 eV across c and 0.88 eV along c.", "Up to 8 eV, the mean ε₂, smoothed, has a peak of 41 at 2.7 eV.", "Light of 589 nm lies above the direct gap, so the index there is the real part of a complex one, which we haven't tested and which can change fast with the wavelength. The mean index doesn't rise from 656 nm to 486, where it is 6.13 and 5.31, so it has no Abbe number.", "Sunlight (AM1.5G) offers 61.1 mA/cm² above the band gap of 0.64 eV, of which a film 500 nm thick on a mirror, with no reflection at its front, absorbs 50.0. With only the radiative loss of a perfect absorber with that gap, a film's efficiency would be 16.6%.", "Spin–orbit coupling, which is left out, leaves little or no band gap, and may move the onsets too. A solar cell's efficiency could be far from this one.", "The remaining notes are on the crystal's structure and ground state.", "The crystal's relaxation moved far from the starting structure."]}, "run_times": {"this_property": ["HSE06 single point with band energies (5 atoms, 100 k-points, bands at 4 k-points): 18 s on 16 vCPUs (AMD EPYC).", "r²SCAN+rVV10 single point with independent-particle optics, 2 runs (5 atoms, 338 k-points): 35 s (1 k-point for the optics, 8 empty bands) and 11 min (28 empty bands) on 4 vCPUs.", "Together these used 50 vCPU-minutes."]}}